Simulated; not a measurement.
{"formula": "SrMg3SiN4", "space_group": "I4_1/a", "property": "point defect", "of": {"defect": "Co on Mg's site", "site": ["Mg", "16f", 0.0213, 0.4104, 0.5604]}, "method": {"name": "r²SCAN supercell at one k-point, searched from several starting structures in PBEsol, corrected for its size, and set against HSE06's band edges", "program": "VASP 6.6.1, with our DFT code for the band edges and the permittivity, and pydefect 0.10.1 for the correction", "known_error": "Twenty-nine levels of Ti to Cu, nearly all in tetrahedral semiconductors, were 0.2 eV from measured ones on average, but both in gaps of over 3.5 eV were 0.8 too high; formation energies were 0.5 eV off for Schottky and Frenkel pairs, nearly all in halides, and a like calculation of neutral oxygen vacancies was 0.8 eV off."}, "notes": ["The remaining notes are on the crystal's structure and ground state.", "The gap in r²SCAN is typically 20 to 30% too narrow, by our tests."], "caution": "Some of these results are doubtful; see the notes after them.", "values": {"host_band_gap_eV": 3.76, "stable_charges": [2, 1, 0, -1, -2], "transition_levels": [{"charges": "+2/+1", "above_valence_band_eV": 0.37, "below_conduction_band_eV": 3.39}, {"charges": "+1/0", "above_valence_band_eV": 1.31, "below_conduction_band_eV": 2.46}, {"charges": "0/-1", "above_valence_band_eV": 2.67, "below_conduction_band_eV": 1.09}, {"charges": "-1/-2", "above_valence_band_eV": 3.48, "below_conduction_band_eV": 0.28}], "formation_energy_with_fermi_level_at_valence_band_top_eV": {"+3": -0.32, "+2": -0.35, "+1": 0.02, "0": 1.33, "-1": 4.0, "-2": 7.48, "-3": 11.8}, "formation_energy_with_fermi_level_in_mid_gap_eV": 1.33, "growth_for_these_energies": {"favours_the_defect": "most", "chemical_potentials_from_elements_at_0_K_eV": {"Co": 0.0, "Mg": -1.0}, "in_equilibrium_with": ["elemental Co", "N₂ gas at 1000 K and 1 bar", "solid SrSiN₂ from the Materials Project"]}, "unpaired_electrons": {"+2": null, "+1": 4, "0": 3, "-1": 2, "-2": 1}, "capture_of_a_carrier": {"charge_before": 1, "captures": "electron", "zero_phonon_line_eV": 2.46, "relaxation_energy_eV": 0.7, "mean_phonon_energy_meV": 77, "huang_rhys_factor": 9.1, "classical_barrier_to_nonradiative_capture_eV": 1.11, "emission_peak_if_radiative_eV": 1.76, "emission_width_at_300_K_eV": 0.57}}, "structure": {"origin_choice": 2, "cell": {"a": 11.519, "c": 13.543}, "sites": [["Sr", "16f", 0.2393, 0.0113, 0.3248], ["Mg", "16f", 0.0032, 0.3898, 0.8204], ["Mg", "16f", 0.0213, 0.4104, 0.5604], ["Mg", "16f", 0.0264, 0.4044, 0.0621], ["Si", "16f", 0.0358, 0.427, 0.3064], ["N", "16f", 0.0436, 0.096, 0.4171], ["N", "16f", 0.0531, 0.0767, 0.2001], ["N", "16f", 0.0804, 0.0749, 0.6856], ["N", "16f", 0.0934, 0.086, 0.9485]], "relaxed_in": "r²SCAN", "starting_structure": "a measured one from the Crystallography Open Database"}, "ground_state": {"method": "r²SCAN", "program": "our DFT code", "energy_above_hull_meV_per_atom": 0, "magnetic_order": "none"}, "notes_on_the_results": {"notes": ["Charges from +3 to −3 were calculated, in a supercell of 72 atoms whose images lie 10.6 Å apart. There, at one mean-value k-point, away from Γ, VASP relaxed 39 defect structures with PBEsol, and then, with r²SCAN, the best at each charge that the defect held. A relaxation stops, often at its first step in the second functional, once it is predicted to gain under 4 meV more in the first or 8 meV in the second, and that gain is counted. One that runs out of steps may have up to 50 meV left. The size correction (after Kumagai and Oba) uses a static permittivity of 16.7 to 17.1 by axis. Of three sites it is on the one that is lowest at a charge of +1, by 0.36 and 0.82 eV in PBEsol. Its other charges were started only there, and on another site its levels may differ.", "Aligned by the mean electrostatic potential, HSE06's valence-band top lies 0.59 eV below r²SCAN's, and its conduction-band bottom level with r²SCAN's, whose gap is 3.17 eV with the supercell's settings. Unless it is said below, a deep level stays put while those edges move, so its depth changes by that edge's shift.", "At a charge of +1, with four unpaired electrons and 74% of the atoms' spin on one Co, it has 4 N at 1.86 to 2.13 Å, where Mg had 4 N at 2.00 to 2.18 Å. At a charge of 0, with three unpaired electrons and 86% of the atoms' spin on one Co, it has 4 N at 1.93 to 2.25 Å, where Mg had 4 N at 2.00 to 2.18 Å. At a charge of +2, with three unpaired electrons and 77% of the atoms' spin on one Co, it has 4 N at 1.85 to 1.99 Å, where Mg had 4 N at 2.00 to 2.18 Å. At a charge of −1, with two unpaired electrons and 91% of the atoms' spin on one Co, it has 2 N at 1.85 to 1.89 Å, where Mg had 4 N at 2.00 to 2.18 Å (of which 2 N are now 2.75 to 2.78 Å away), and lies 0.7 Å off the site. At a charge of −2, with one unpaired electron and 88% of the atoms' spin on one Co, it has 2 N at 1.91 to 1.93 Å, where Mg had 4 N at 2.00 to 2.18 Å (of which 2 N are now 2.84 Å away), and lies 0.8 Å off the site.", "At a charge of +1 the defect can capture an electron from the conduction-band bottom, which frees 2.46 eV. The atoms then move, by 1.7 amu^½ Å in mass-weighted distance, and give 0.70 eV to phonons, so the emission peaks at 1.76 eV. Of that relaxation, 0.31 eV is the correction for the cell's size, mostly for the ions' polarisation beyond it. The motion and its forces are only those within the cell. By the forces that set off that motion, the phonons' mean energy is 77 meV, and so the Huang–Rhys factor is 9.1. That makes the band 0.54 eV wide at half its height in the cold, and 0.57 eV at 300 K. The two states' parabolas cross 1.1 eV up, which is the classical barrier to capture without light. Any error in HSE06's gap passes into these energies. Stiff modes rule the phonons' mean energy, so the Huang–Rhys factor is a lower bound. This isn't the light of a transition within Co's own d or f shells, which wasn't calculated. In our tests in GaN, this method's emission peaks were 0.15 to 0.9 eV too low.", "Where Co has a partly filled d or f shell, its levels are less sure, since r²SCAN misplaces such a shell. The spin isn't settled, since with one unpaired electron the charge of +2 lies only about 0.09 eV higher than with three. That near the conduction-band bottom, and at so high a charge, (−1/−2) may not lie in the gap at all, given the error of the correction for the cell's size.", "N₂ is taken as no richer than at 1000 K and 1 bar, and all else is at 0 K. With the Fermi level less than 0.18 eV above the valence-band top, or less than 0.02 eV below the conduction-band bottom, its energy is below zero, so it would form until it had pushed the Fermi level back.", "At a charge of +3, where it isn't stable, the last carriers may be the band's own, which only so small a cell holds near the defect. The level (+2/+1) lies inside r²SCAN's own valence band, and would leave the gap if it moved with that edge to HSE06's. Only the nearest neighbours are listed, so longer bonds may be left out. HSE06 often makes so wide a gap too narrow, by a few tenths of an eV or, in the widest, by over 2 eV, so levels may lie further from one edge or both than is given, and one just inside the true gap may be missed. The edges' error also passes into the formation energies of charged states, and of those with a shallow or localised carrier."]}, "run_times": {"this_property": ["Our DFT code, r²SCAN single point (72 atoms, 16 k-points): 28 s on 4 vCPUs (Intel Xeon 6975P-C).", "Our DFT code, HSE06 single point with band energies (72 atoms, 2×2×2 k-mesh, bands at 2 k-points): 3.5 min on 32 vCPUs (AMD EPYC).", "Our DFT code, r²SCAN single point with band energies (72 atoms, 3×3×3 k-mesh, bands at 4 k-points): 13 s on 16 vCPUs (AMD EPYC).", "Our DFT code, r²SCAN DFPT Γ-point phonons, permittivity and Born charges with their ground state (72 atoms, 16 k-points, further k-points of its own for the field's response): 5.7 min on 16 vCPUs (AMD EPYC).", "pydefect, finite-size charge corrections, 46 runs: 2 to 3 s each on 4 vCPUs, summing to 1.9 min.", "Its runs, timed or not, include those on the perfect crystal, and any on an element, but not those behind its hull of competing phases."]}}